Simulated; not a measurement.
{"formula": "K3Sr2UTe6", "space_group": "C2/m", "property": "Bader charges", "method": {"name": "r²SCAN+rVV10, with Bader's analysis of the density", "program": "our DFT code", "known_error": "In our tests on over 100 crystals, our DFT code's and VASP's mean charges of an element differed by 0.01 e in the median, and by about 0.3 e at most, in perchlorates, where our DFT code's match a calculation with all the electrons."}, "notes": ["A Bader charge is not an oxidation state: in a salt it's usually smaller, and in an alloy it also counts how the atoms share the space.", "Our own script averages the atoms' charges, and gives any maximum of the density on a bond between two like atoms of a non-metal or metalloid to those atoms.", "The values leave out spin–orbit coupling.", "The remaining notes are on the crystal's structure and ground state.", "A partly filled 5f shell has several states in r²SCAN, and a calculation can end in one that is up to 0.1 eV per atom above the lowest, with another gap and another ranking of the magnetic orders.", "The ground state's moments on uranium are the spins alone, without the orbital moments that spin–orbit coupling brings. The real moments on uranium, and their order, may be quite different, or they may vanish.", "With moments on an open 5f shell, the gap in r²SCAN+rVV10 was typically one to two thirds of HSE06's in our tests, both without spin–orbit coupling, which may narrow them.", "r²SCAN+rVV10 can choose the wrong magnetic order, or give one to a crystal that really has none."], "structure": {"cell": {"a": 8.08, "b": 13.975, "c": 8.478, "beta": 108.58}, "sites": [["K", "2a", 0, 0, 0], ["K", "4g", 0, 0.3253, 0], ["Sr", "4h", 0, 0.1656, 0.5], ["U", "2d", 0, 0.5, 0.5], ["Te", "4i", 0.2696, 0, 0.719], ["Te", "8j", 0.2254, 0.3467, 0.7171]], "relaxed_in": "r²SCAN+rVV10", "starting_structure": "a calculated one from the Alexandria database"}, "values": {"mean_charges_e": {"K": 0.8, "Sr": 1.47, "U": 1.82, "Te": -1.19}, "mean_basin_volumes_Å3": {"K": 22.8, "Sr": 20.6, "U": 22.2, "Te": 53.6}}, "ground_state": {"method": "r²SCAN+rVV10", "program": "our DFT code", "energy_above_hull_meV_per_atom": 0, "magnetic_order": "antiferromagnetic"}, "run_times": {"this_property": ["Our DFT code, r²SCAN+rVV10 single point with Bader charges (24 atoms, 48 k-points, spin-polarised): 68 s on 16 vCPUs (AMD EPYC)."]}}